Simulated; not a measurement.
{"material": "amorphous SiO₂/largely crystalline HfO₂ with an oxide layer of 75% Ho and 25% Nb", "family": "dipole layers between amorphous silica and largely crystalline hafnia", "design": {"dopant": "Nb", "codopant": "Ho", "share": 75}, "added_cations_1e14_per_cm2": {"Ho": 5.44, "Nb": 1.81}, "method": "Learned potentials made this structure. NEP89 quenched the two films, and PET-MAD relaxed them, and then, with every mass set to 25 u, melted the middle of the stack at 5000 K, held it at 3200 K for 4.5 ps, cooled it to 1400 K in 9 ps and then to 100 K, and relaxed it. r²SCAN in our DFT code at 500 eV (PAW, Γ point, dipole correction) then relaxed it for up to 12 steps, towards 0.12 eV/Å. Atoms tagged 0 stayed where the potentials put them, and those tagged 2 moved as one body. The undoped stacks' and crystalline oxides' values were calculated beforehand in our DFT code, with the same PAW files. A threshold shift is the vacuum step of a blank, which is the same stack with a layer of HfO₂, less this stack's. The learned potential is poor for open 4f shells, so it melted Y in place of Ho, and only the DFT relaxation tells the two apart. There Ho is trivalent, with its 4f electrons held in the core, so their levels are left out of the gap.", "check_against_measurements": "This method missed its check: for six elements, differences between mean shifts were 0.32 V off, where 0.25 was allowed and predicting no change gives 0.44. That supports a large change's direction, and not its size. The other quantities are unchecked. No measured shift was compared for Ho. No measured shift was compared for Nb.", "limits": "There is no silicon channel, gate metal or fixed charge, and the layer was put at the interface by hand. The potentials have no explicit long-range electrostatics. PET-MAD's energies favour large dipoles more than r²SCAN's do, so it probably exaggerates differences between layers. The slab's free faces can set its gap. The melt's height is fixed by an assumed volume for each oxide, which the added thickness mostly repeats.", "note": "This is one small glass. Its step scatters from glass to glass by 0.6 to 1.2 V, depending on the layer, so only the mean of many is a prediction. A state's shares are as our DFT code divides it among the atoms, and another division would give other shares.", "caution": "Some of these results are doubtful; see the notes after them.", "zero_of_the_shifts": "The blank only adds HfO₂ to HfO₂, which should shift nothing, yet its vacuum step lies 0.26 ± 0.05 V from that of the stack with no layer, for an unknown cause. So the zero of these shifts is unsure by about that much, and those from the blank were mostly more negative than the measured ones.", "threshold_shift_of_all_cells_V": {"mean": -0.393, "standard_error": 0.077, "cells": 127, "mean_from_the_stack_with_no_layer": -0.137}, "r2SCAN": {"vacuum_step_hafnia_less_silica_eV": -1.005, "slab_gap_eV": 3.994, "highest_filled_state_shares": {"O": 0.95, "Si": 0.0, "Hf": 0.05, "Ho": 0.0, "Nb": 0.0}, "lowest_empty_state_shares": {"O": 0.33, "Si": 0.01, "Hf": 0.01, "Ho": 0.04, "Nb": 0.62}, "threshold_shift_V": -0.285, "largest_force_left_eV_per_angstrom": 0.205, "dopants": {"Ho": {"effective_coordination_number": 5.66, "oxygen_bond_angstrom": 2.259, "share_of_its_oxygens_on_Si": 0.31, "share_of_its_oxygens_on_Hf": 0.65}, "Nb": {"effective_coordination_number": 4.06, "oxygen_bond_angstrom": 1.895, "share_of_its_oxygens_on_Si": 0.2, "share_of_its_oxygens_on_Hf": 0.2}}, "Si_O_Si_bridges": 41, "oxygens_on_one_Si": 13, "O_O_bonds": 0}, "structure_from_the_learned_potentials": {"cell_angstrom": [10.5, 10.5, 29.0], "elements": "O O O Si O Si Si Si Si O O O Si O O Si O O Si O Si O O Si O Si O Si O Si O O O O O Si O O Si O Si O O O O O O Si O O O O O O O Si O Si Si Si Si O Si O O O O O Si O O O O Hf O Hf Hf O O O O O O O O O Hf Hf O O O Hf O Hf O O O O Hf O Hf O O O Hf O Hf Hf O O O O Hf Hf Hf O Hf Hf O Hf O O O Hf Hf Hf O O O Hf O Hf O O O O O O O O Hf O O O O Ho O Ho O Ho Ho Ho O O O O Nb Ho O O O O O O O Nb", "tags": "1010011110010111110000110000100011111101010100100001000111101011010101002212212212222111212111222221221121112122122111121111221212211121211112221111111111111111111111", "positions_angstrom": [[2.997, 5.299, 10.063], [8.64, 5.703, 7.499], [2.193, 9.819, 9.137], [5.654, 4.928, 6.689], [6.681, 10.021, 8.798], [5.966, 0.957, 9.064], [4.187, 5.282, 11.225], [0.763, 7.584, 11.594], [1.715, 4.846, 9.21], [6.353, 4.644, 8.135], [8.553, 8.902, 7.38], [2.002, 2.467, 12.222], [1.719, 0.686, 8.48], [2.181, 0.627, 15.499], [5.292, 6.486, 11.036], [9.596, 10.303, 11.28], [6.73, 1.95, 10.172], [10.301, 1.281, 11.34], [2.967, 1.622, 5.91], [2.766, 3.223, 5.6], [8.082, 9.222, 8.878], [2.188, 3.916, 7.968], [7.27, 7.994, 9.811], [1.01, 2.292, 11.013], [8.873, 7.211, 5.351], [7.969, 4.474, 8.345], [9.904, 9.843, 5.339], [2.728, 4.519, 6.553], [9.548, 4.232, 12.252], [0.227, 0.651, 5.88], [0.451, 7.987, 6.721], [4.494, 1.259, 5.417], [5.49, 7.664, 15.647], [9.25, 9.932, 9.716], [8.547, 4.617, 9.835], [2.904, 8.385, 9.337], [1.574, 1.8, 9.61], [1.085, 0.233, 17.862], [8.563, 2.838, 5.958], [5.142, 1.609, 12.418], [8.208, 5.837, 5.928], [8.262, 0.031, 12.128], [2.876, 1.287, 7.505], [5.889, 9.096, 11.905], [8.455, 3.114, 7.571], [5.592, 3.574, 5.823], [10.197, 6.497, 10.925], [9.53, 8.482, 6.167], [0.432, 0.506, 7.496], [6.58, 5.996, 5.88], [1.726, 0.815, 5.218], [2.023, 7.762, 10.565], [4.114, 5.325, 6.814], [0.811, 6.047, 8.507], [7.326, 1.817, 5.542], [5.784, 8.035, 10.631], [4.541, 1.164, 9.896], [5.265, 2.253, 10.939], [8.54, 9.99, 15.822], [1.43, 6.865, 7.255], [1.084, 10.248, 16.272], [1.761, 5.754, 6.104], [9.744, 4.942, 10.877], [0.643, 4.016, 10.278], [8.563, 4.352, 5.272], [9.09, 10.016, 18.44], [5.712, 1.647, 7.656], [4.482, 8.484, 9.693], [5.797, 2.002, 6.085], [0.032, 9.055, 11.785], [2.737, 7.598, 7.885], [9.898, 2.016, 5.576], [8.271, 2.99, 21.968], [9.745, 9.989, 23.353], [3.809, 9.894, 17.882], [9.747, 2.989, 23.353], [1.908, 8.239, 22.25], [4.393, 4.599, 19.391], [0.541, 4.737, 23.72], [3.021, 6.489, 21.965], [6.87, 4.746, 20.058], [5.742, 6.491, 21.771], [8.6, 1.24, 23.781], [3.348, 4.739, 23.779], [8.269, 6.492, 21.969], [2.678, 3.726, 14.878], [5.46, 2.928, 19.581], [2.875, 1.321, 18.36], [0.54, 8.24, 23.723], [6.896, 2.958, 18.143], [5.741, 9.989, 21.772], [5.366, 9.86, 19.703], [7.444, 2.516, 14.196], [8.192, 4.693, 18.408], [0.494, 2.988, 21.765], [5.789, 1.239, 23.728], [3.023, 2.989, 21.965], [8.6, 8.241, 23.782], [4.495, 2.988, 23.355], [10.113, 10.364, 15.539], [7.158, 1.24, 22.257], [3.347, 1.24, 23.778], [8.646, 8.448, 16.44], [4.286, 8.17, 19.851], [7.16, 4.74, 22.255], [4.133, 6.628, 17.915], [0.297, 6.391, 19.684], [0.178, 10.055, 19.709], [0.492, 9.988, 21.766], [1.499, 8.678, 16.538], [0.492, 6.49, 21.766], [8.601, 4.742, 23.78], [8.152, 8.182, 18.525], [7.156, 8.241, 22.258], [1.91, 4.738, 22.25], [4.345, 1.182, 19.808], [6.56, 0.165, 13.039], [0.424, 3.096, 19.636], [1.591, 4.782, 20.191], [4.492, 9.989, 23.356], [1.655, 8.362, 19.916], [9.659, 8.167, 19.92], [9.718, 1.345, 20.027], [5.411, 6.391, 19.565], [1.909, 1.24, 22.249], [9.745, 6.49, 23.352], [9.612, 4.75, 19.893], [5.789, 4.739, 23.725], [5.179, 4.646, 15.956], [4.492, 6.488, 23.355], [5.744, 2.988, 21.771], [2.83, 8.053, 18.272], [2.533, 6.325, 15.519], [6.815, 6.46, 18.007], [3.347, 8.239, 23.777], [6.895, 1.168, 20.065], [0.54, 1.24, 23.721], [6.495, 9.551, 18.09], [9.432, 3.009, 18.134], [1.721, 1.219, 20.102], [8.284, 1.373, 18.578], [3.02, 9.99, 21.966], [8.269, 9.99, 21.969], [5.788, 8.239, 23.73], [5.121, 0.86, 14.865], [6.292, 2.571, 15.939], [7.401, 9.791, 14.658], [8.664, 4.27, 14.186], [1.807, 3.043, 18.123], [3.247, 4.623, 17.291], [3.207, 1.846, 13.978], [0.164, 6.916, 16.255], [0.202, 5.225, 14.817], [7.184, 5.908, 14.193], [3.459, 5.312, 12.668], [9.384, 6.456, 18.043], [6.392, 6.049, 15.822], [5.413, 9.673, 16.217], [6.859, 8.163, 20.146], [7.817, 0.785, 16.593], [7.929, 4.711, 16.346], [1.482, 6.421, 17.995], [4.9, 3.82, 10.976], [1.256, 6.944, 12.984], [4.364, 2.513, 17.602], [2.044, 5.378, 14.093]]}, "structure_after_r2SCAN": {"cell_angstrom": [10.5, 10.5, 29.0], "elements": "O O O Si O Si Si Si Si O O O Si O O Si O O Si O Si O O Si O Si O Si O Si O O O O O Si O O Si O Si O O O O O O Si O O O O O O O Si O Si Si Si Si O Si O O O O O Si O O O O Hf O Hf Hf O O O O O O O O O Hf Hf O O O Hf O Hf O O O O Hf O Hf O O O Hf O Hf Hf O O O O Hf Hf Hf O Hf Hf O Hf O O O Hf Hf Hf O O O Hf O Hf O O O O O O O O Hf O O O O Ho O Ho O Ho Ho Ho O O O O Nb Ho O O O O O O O Nb", "tags": "1010011110010111110000110000100011111101010100100001000111101011010101002212212212222111212111222221221121112122122111121111221212211121211112221111111111111111111111", "positions_angstrom": [[3.037, 5.3, 9.996], [8.64, 5.703, 7.499], [2.167, 9.808, 9.159], [5.654, 4.928, 6.689], [6.681, 10.021, 8.798], [5.954, 0.934, 9.053], [4.268, 5.236, 11.092], [0.792, 7.398, 11.629], [1.735, 4.86, 9.181], [6.353, 4.644, 8.135], [8.553, 8.902, 7.38], [1.949, 2.616, 12.212], [1.719, 0.686, 8.48], [2.27, 0.102, 15.162], [5.329, 6.46, 10.956], [9.689, 10.125, 11.274], [6.726, 1.858, 10.211], [10.453, 1.072, 11.421], [2.967, 1.622, 5.91], [2.766, 3.223, 5.6], [8.082, 9.222, 8.878], [2.188, 3.916, 7.968], [7.271, 7.971, 9.74], [0.94, 2.297, 11.025], [8.873, 7.211, 5.351], [7.969, 4.474, 8.345], [9.904, 9.843, 5.339], [2.728, 4.519, 6.553], [9.686, 3.769, 12.008], [0.227, 0.651, 5.88], [0.451, 7.987, 6.721], [4.494, 1.259, 5.417], [5.554, 7.001, 15.124], [9.323, 9.835, 9.695], [8.505, 4.583, 9.84], [2.877, 8.362, 9.345], [1.53, 1.787, 9.624], [1.147, -0.391, 17.431], [8.563, 2.838, 5.958], [5.039, 1.589, 12.352], [8.208, 5.837, 5.928], [8.344, -0.183, 12.065], [2.876, 1.287, 7.505], [5.848, 9.094, 11.772], [8.455, 3.114, 7.571], [5.592, 3.574, 5.823], [10.171, 6.351, 10.965], [9.53, 8.482, 6.167], [0.432, 0.506, 7.496], [6.58, 5.996, 5.88], [1.726, 0.815, 5.218], [2.026, 7.678, 10.572], [4.114, 5.325, 6.814], [0.811, 6.047, 8.507], [7.326, 1.817, 5.542], [5.784, 8.023, 10.551], [4.512, 1.15, 9.837], [5.235, 2.219, 10.888], [8.623, 9.453, 15.422], [1.43, 6.865, 7.255], [1.156, 9.663, 15.838], [1.761, 5.754, 6.104], [9.769, 4.803, 10.814], [0.667, 4.006, 10.166], [8.563, 4.352, 5.272], [9.16, 9.385, 18.033], [5.712, 1.647, 7.656], [4.462, 8.451, 9.633], [5.797, 2.002, 6.085], [0.089, 8.872, 11.822], [2.737, 7.598, 7.885], [9.898, 2.016, 5.576], [8.386, 2.348, 21.489], [9.86, 9.347, 22.874], [3.91, 9.268, 17.396], [9.862, 2.347, 22.874], [2.023, 7.597, 21.77], [4.503, 3.986, 18.958], [0.656, 4.095, 23.241], [3.136, 5.847, 21.486], [6.986, 4.174, 19.599], [5.857, 5.849, 21.292], [8.715, 0.598, 23.302], [3.464, 4.097, 23.3], [8.384, 5.85, 21.49], [2.803, 3.219, 14.722], [5.516, 2.292, 19.169], [2.973, 0.686, 17.868], [0.655, 7.598, 23.244], [6.999, 2.319, 17.814], [5.856, 9.348, 21.293], [5.49, 9.236, 19.205], [7.436, 1.865, 13.81], [8.305, 4.056, 17.98], [0.609, 2.346, 21.286], [5.904, 0.597, 23.249], [3.138, 2.348, 21.485], [8.715, 7.6, 23.302], [4.61, 2.346, 22.876], [10.203, 9.815, 15.087], [7.273, 0.599, 21.778], [3.463, 0.598, 23.299], [8.793, 7.885, 15.975], [4.396, 7.556, 19.385], [7.275, 4.098, 21.776], [4.246, 6.013, 17.464], [0.399, 5.75, 19.206], [0.279, 9.408, 19.255], [0.607, 9.346, 21.287], [1.606, 8.105, 16.06], [0.607, 5.848, 21.287], [8.716, 4.1, 23.301], [8.268, 7.546, 18.031], [7.271, 7.599, 21.779], [2.025, 4.096, 21.77], [4.436, 0.539, 19.328], [6.637, 0.146, 12.948], [0.548, 2.457, 19.167], [1.715, 4.148, 19.695], [4.607, 9.347, 22.877], [1.77, 7.743, 19.454], [9.767, 7.505, 19.427], [9.843, 0.711, 19.598], [5.519, 5.782, 19.106], [2.024, 0.598, 21.77], [9.86, 5.848, 22.873], [9.723, 4.121, 19.447], [5.904, 4.097, 23.246], [5.246, 4.05, 15.53], [4.608, 5.846, 22.876], [5.859, 2.347, 21.292], [2.935, 7.435, 17.812], [2.58, 5.746, 15.218], [6.912, 5.826, 17.486], [3.462, 7.597, 23.298], [6.977, 0.474, 19.612], [0.655, 0.598, 23.241], [6.574, 8.894, 17.539], [9.553, 2.39, 17.696], [1.844, 0.583, 19.619], [8.409, 0.758, 18.183], [3.135, 9.348, 21.486], [8.384, 9.348, 21.49], [5.903, 7.597, 23.251], [5.171, 0.4, 14.609], [6.334, 2.065, 15.707], [7.383, 9.31, 14.362], [8.794, 3.576, 13.938], [1.918, 2.404, 17.654], [3.312, 4.028, 16.904], [3.24, 1.42, 13.729], [0.268, 6.382, 15.766], [0.267, 4.591, 14.5], [7.435, 5.263, 13.874], [3.564, 5.132, 12.542], [9.47, 5.803, 17.527], [6.466, 5.44, 15.418], [5.462, 9.019, 15.704], [6.969, 7.528, 19.639], [8.013, 0.29, 16.209], [7.906, 3.869, 15.953], [1.57, 5.843, 17.534], [4.977, 3.794, 10.806], [1.234, 6.64, 12.978], [4.481, 1.926, 17.169], [2.12, 4.795, 13.802]]}, "notes_on_the_results": {"known_limit": "Where our DFT code holds a lanthanide's 4f shell in the core, it uses pslibrary's PAW files with an added f projector. That projector was set by agreement with VASP, so a repeat in VASP isn't wholly independent. "}, "run_times": ["melt and quench of 2 cells with the learned potential PET-MAD, 64 runs (166 atoms): 2,017 to 4,886 s each on 4 vCPUs (AMD EPYC, Intel Xeon).", "r²SCAN relaxation in our DFT code, 128 runs (166 atoms): 128 to 1,450 s each on 16 vCPUs (AMD EPYC, Intel Xeon).", "HSE06 single point in our DFT code, 4 runs (166 atoms): 413 to 630 s each on 16 vCPUs (AMD EPYC)."]}